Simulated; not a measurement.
{"material": "amorphous Hf₃₆Ta₂₉Al₁₈Zr₁₇ oxide", "family": "amorphous high-κ oxides", "design": {"base": "Hf", "second": "Al", "second_percent": 18, "third": "Zr", "third_percent": 17, "fourth": "Ta", "fourth_percent": 29, "nitrogen": 0}, "nominal_atomic_percent": {"Al": 5.89, "Hf": 11.78, "O": 67.27, "Ta": 9.49, "Zr": 5.56}, "method": "One cell of this glass, which learned potentials quenched from the melt and DFT then relaxed. One cell's values scatter about the glass's. Springs kept the hot anions from pairing. So fast a quench leaves more disorder than a real glass has, and the composition may really crystallise or unmix. VASP then calculated the cells in r²SCAN+rVV10 at one k-point, without spin. A cell counts as relaxed if no force is over 0.15 eV/Å. A learned potential proposes how the ions follow a strain or a field, and directions in which it slides are pinned. That can leave one cell's modulus a fifth too high. The moduli are Voigt's averages, an upper bound. Neighbours are counted within 1.32 times the cation's usual distance to its three nearest anions, and their means are over the cations. The mean bond length averages each kind of bond's median. The formation energy is from the elements' crystals and molecules, whose runs had their own cutoff and k-meshes, with no correction. The electrons' responses are plain r²SCAN's. The spectrum is of independent electrons on a finer mesh, with the empty bands raised by HSE06's shift. Tauc's line is fitted where α is 30,000 to 200,000 per cm, and no gap is given where it ends well below the cells' lowest transitions. The index is at 633 nm, from ε∞ in a finite field, with that spectrum's dispersion.", "check_against_measurements": {"summary": "Against measurements on dense films and bulk glasses of oxides and oxynitrides, this method's mean error, and its root-mean-square error in a change, were: density 1% low and 5% (45 cases); Young's modulus 18% low and 21% (29 cases); index 1% high and 3% (34 cases); dielectric constant κ 3% low and 37% (76 cases); Tauc gap 13% low and 23% (31 cases, and 1 with no value). Over amorphous materials of all sorts, they were 1% high and 2% for 50 bond lengths, and 1% high and 13% for 53 coordination numbers. No formation energy or thermal conductivity was compared.", "properties": {"density": {"bar": "met", "least_change_taken_as_resolved": "12%"}, "Young's modulus": {"bar": "missed, with an error in a change of 21% (23% among films), against a bar of 11% and 64% for predicting no change", "least_change_taken_as_resolved": "26%"}, "refractive index": {"bar": "missed, with an error in a change of 4.1% among films, against a bar of 3.5% and 19% for predicting no change", "least_change_taken_as_resolved": "7%"}, "dielectric constant κ": {"bar": "missed, with an error in a change of 37% (45% among films), against a bar of 15% and 90% for predicting no change", "least_change_taken_as_resolved": "57%"}, "Tauc gap": {"bar": "missed, with an error in a change of 23%, against a bar of 9% and 39% for predicting no change", "least_change_taken_as_resolved": "26%"}, "mean bond length": {"bar": "missed, with an error in a change of 2.7% among films, against a bar of 2% and 22% for predicting no change", "least_change_taken_as_resolved": "4%"}, "mean coordination number": {"bar": "missed, with an error in a change of 13% (15% among films), against a bar of 10% and 69% for predicting no change", "least_change_taken_as_resolved": "17%"}}}, "atoms_in_the_cell": {"Al": 6, "Hf": 12, "O": 65, "Ta": 8, "Zr": 6}, "density_g_per_cm3": 7.445, "youngs_modulus_gpa": 137.53, "mean_coordination": 6.094, "mean_bond_length_angstrom": 2.046, "formation_energy_ev_per_atom": -3.438, "static_dielectric_constant": 23.622, "refractive_index": 2.074, "tauc_gap_ev": 4.816, "bulk_modulus_gpa": 119.246, "shear_modulus_gpa": 52.582, "electronic_dielectric_constant": 4.164, "hse06_gap_between_levels_at_gamma_ev": 4.667, "failures": [], "structure_from_the_learned_potential": {"cubic_cell_side_angstrom": 10.636, "positions_angstrom": {"Al": [[4.835, 1.68, 6.306], [3.401, 0.407, 4.064], [10.247, 1.841, 7.673], [4.291, 4.366, 6.869], [0.584, 7.832, 9.465], [10.556, 0.369, 5.41]], "Hf": [[8.942, 9.764, 8.029], [6.178, 5.962, 9.511], [1.257, 6.123, 3.136], [6.768, 2.488, 8.715], [1.194, 4.989, 8.144], [9.487, 5.727, 0.415], [4.32, 5.746, 1.736], [0.784, 0.923, 2.709], [6.508, 0.773, 3.152], [3.765, 7.406, 8.603], [1.623, 3.04, 5.469], [9.64, 3.633, 3.212]], "O": [[7.071, 9.375, 7.363], [7.297, 4.466, 8.856], [5.892, 4.87, 0.554], [2.378, 1.835, 3.911], [3.223, 5.557, 3.588], [2.216, 3.736, 9.288], [7.357, 9.952, 4.259], [10.588, 7.316, 0.334], [8.336, 4.275, 5.276], [0.153, 10.515, 0.983], [10.422, 5.886, 6.851], [2.989, 9.66, 0.595], [10.041, 4.977, 9.279], [2.55, 5.059, 6.561], [2.242, 10.011, 3.161], [7.638, 2.654, 3.267], [2.636, 7.924, 6.868], [10.112, 10.2, 3.809], [7.332, 7.294, 4.481], [4.714, 10.451, 3.029], [8.954, 8.572, 5.966], [1.181, 1.252, 6.623], [5.799, 10.127, 10.625], [3.32, 4.137, 1.128], [1.746, 7.017, 4.867], [7.718, 2.545, 0.094], [7.599, 0.626, 9.019], [5.91, 7.994, 9.164], [2.612, 7.253, 1.924], [4.021, 9.484, 8.395], [4.945, 2.773, 9.745], [10.202, 7.301, 4.011], [8.416, 8.112, 2.142], [5.089, 7.651, 6.449], [4.238, 6.54, 10.424], [10.153, 8.174, 8.119], [0.252, 3.437, 7.09], [4.973, 5.247, 5.445], [8.648, 2.703, 7.841], [10.384, 0.844, 9.195], [7.727, 0.014, 1.648], [1.859, 6.678, 9.037], [4.643, 5.605, 8.112], [8.621, 9.405, 10.088], [2.137, 1.59, 1.017], [1.505, 9.316, 9.081], [5.595, 2.055, 1.8], [5.302, 7.942, 1.721], [3.754, 0.219, 5.797], [7.521, 6.371, 7.309], [7.748, 6.747, 10.592], [5.867, 3.296, 6.872], [3.481, 2.82, 6.364], [0.919, 9.599, 5.968], [10.016, 2.168, 1.869], [5.659, 1.873, 4.744], [5.438, 0.99, 7.81], [0.689, 4.412, 4.248], [0.108, 5.001, 1.901], [10.57, 1.96, 4.448], [8.37, 4.612, 1.876], [5.768, 4.623, 2.974], [4.036, 8.077, 4.063], [2.64, 1.104, 9.135], [9.393, 0.554, 6.697]], "Ta": [[8.759, 8.7, 3.847], [3.672, 8.843, 2.204], [3.616, 6.776, 5.273], [1.656, 0.084, 10.385], [6.747, 3.491, 1.549], [3.241, 2.791, 10.47], [5.817, 9.993, 8.81], [6.96, 7.736, 6.217]], "Zr": [[8.908, 0.794, 0.236], [2.419, 10.186, 7.21], [0.228, 7.656, 6.044], [7.159, 8.627, 0.683], [8.815, 4.653, 7.324], [6.427, 3.858, 4.764]]}}, "structure_relaxed_by_dft": {"cubic_cell_side_angstrom": 10.599, "positions_angstrom": {"Al": [[4.813, 1.668, 6.279], [3.395, 0.414, 4.035], [10.239, 1.839, 7.67], [4.289, 4.357, 6.846], [0.569, 7.823, 9.447], [10.506, 0.376, 5.397]], "Hf": [[8.87, 9.693, 7.99], [6.165, 5.938, 9.471], [1.238, 6.113, 3.105], [6.769, 2.476, 8.671], [1.207, 4.978, 8.139], [9.456, 5.714, 0.428], [4.311, 5.731, 1.737], [0.78, 0.928, 2.704], [6.495, 0.754, 3.148], [3.751, 7.377, 8.576], [1.626, 3.053, 5.451], [9.59, 3.639, 3.228]], "O": [[7.01, 9.33, 7.325], [7.294, 4.45, 8.821], [5.876, 4.879, 0.556], [2.372, 1.841, 3.901], [3.199, 5.523, 3.59], [2.246, 3.736, 9.269], [7.262, 9.858, 4.281], [10.59, 7.286, 0.371], [8.339, 4.258, 5.217], [0.151, 10.464, 1.008], [10.409, 5.849, 6.818], [2.949, 9.594, 0.568], [10.02, 4.97, 9.252], [2.552, 5.06, 6.529], [2.232, 9.976, 3.143], [7.605, 2.624, 3.243], [2.587, 7.91, 6.848], [10.035, 10.178, 3.801], [7.306, 7.217, 4.425], [4.695, 10.415, 2.992], [8.899, 8.531, 5.938], [1.181, 1.245, 6.608], [5.772, 10.123, 0.009], [3.317, 4.125, 1.14], [1.723, 7.013, 4.824], [7.708, 2.541, 0.084], [7.594, 0.613, 8.982], [5.909, 7.981, 9.166], [2.617, 7.211, 1.914], [3.987, 9.447, 8.378], [4.976, 2.784, 9.729], [10.143, 7.276, 3.991], [8.412, 8.046, 2.101], [5.029, 7.61, 6.459], [4.212, 6.54, 10.382], [10.088, 8.106, 8.101], [0.279, 3.426, 7.085], [4.971, 5.233, 5.422], [8.638, 2.692, 7.791], [10.412, 0.934, 9.234], [7.713, 10.592, 1.662], [1.845, 6.681, 9.005], [4.632, 5.567, 8.095], [8.614, 9.372, 10.053], [2.131, 1.582, 1.037], [1.448, 9.321, 9.016], [5.559, 2.032, 1.791], [5.311, 7.907, 1.713], [3.751, 0.211, 5.765], [7.474, 6.35, 7.245], [7.741, 6.722, 10.528], [5.866, 3.289, 6.833], [3.471, 2.814, 6.361], [0.9, 9.566, 5.913], [9.963, 2.158, 1.868], [5.618, 1.864, 4.709], [5.432, 0.995, 7.774], [0.681, 4.415, 4.246], [0.097, 4.956, 1.903], [10.529, 1.963, 4.448], [8.318, 4.614, 1.889], [5.73, 4.586, 2.96], [4.025, 8.055, 4.038], [2.68, 1.121, 9.13], [9.376, 0.539, 6.717]], "Ta": [[8.718, 8.657, 3.806], [3.663, 8.817, 2.177], [3.588, 6.743, 5.245], [1.624, 0.111, 10.341], [6.72, 3.47, 1.525], [3.263, 2.766, 10.45], [5.779, 9.963, 8.791], [6.903, 7.71, 6.145]], "Zr": [[8.903, 0.802, 0.253], [2.399, 10.134, 7.164], [0.22, 7.623, 6.027], [7.128, 8.586, 0.672], [8.797, 4.644, 7.282], [6.403, 3.845, 4.737]]}}, "run_times": ["melt and quench on the learned potential PET-MAD-S 1.6 (with VASP's single points, to correct its pressure), 6 runs (97 to 104 atoms): 5,967 to 9,917 s each on 4 vCPUs (AMD EPYC).", "r²SCAN+rVV10 relaxation in VASP, 6 runs (97 to 104 atoms): 416 to 3,938 s each on 16 vCPUs (AMD EPYC, Intel Xeon).", "r²SCAN response to a field in VASP, 4 runs (97 to 104 atoms): 972 to 3,956 s each on 16 vCPUs (AMD EPYC, Intel Xeon).", "r²SCAN+rVV10 force constants in VASP, 4 runs (97 to 104 atoms): 518 to 965 s each on 16 vCPUs (AMD EPYC, Intel Xeon).", "r²SCAN+rVV10 elastic constants in VASP, 6 runs (97 to 104 atoms): 714 to 1,522 s each on 16 vCPUs (AMD EPYC, Intel Xeon).", "HSE06 levels in VASP, 4 runs (97 to 104 atoms): 187 to 331 s each on 16 vCPUs (AMD EPYC, Intel Xeon).", "r²SCAN optical spectrum in VASP, 4 runs (97 to 104 atoms): 595 to 900 s each on 16 vCPUs (AMD EPYC, Intel Xeon)."]}